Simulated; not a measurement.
{"formula": "Ag2SnTeS2", "space_group": "Cmc2_1", "property": "refractive index and optical absorption", "method": {"name": "r²SCAN+rVV10 by independent particles, moved to HSE06's gap, without excitons, local fields, phonons or spin–orbit coupling", "program": "dft", "known_error": "In our tests on 54 crystals with direct gaps over 1.2 eV, it missed the refractive index measured below the gap by 3% on average, while Abbe numbers were about a quarter too high, and absorption near the edge was often only half the measured."}, "notes": ["The onsets share the error of HSE06's gap. In our tests on 80 compounds of Cu or Ag, HSE06 missed the measured gap by 0.35 eV on average, and was usually too narrow.", "The remaining notes are on the crystal's structure and ground state.", "r²SCAN+rVV10 puts Cu's and Ag's filled d levels too high, so such a compound's gap is typically 0.6 to 1.1 eV too narrow, and can close."], "caution": "Some of these results are doubtful; see the notes after them.", "values": {"refractive_index_at_long_wavelengths": 2.88, "electronic_permittivity": 8.3, "refractive_index_at_589_nm": 3.26, "refractive_index_at_589_nm_by_polarisation": {"along a": 3.3, "along b": 3.28, "along c": 3.2}, "birefringence_at_long_wavelengths": 0.135, "birefringence_at_589_nm": 0.093, "abbe_number": null, "onset_of_direct_absorption_at_1_per_μm_eV": 1.13, "onset_above_band_gap_eV": 0.03, "onset_of_direct_absorption_at_10_per_μm_eV": 2.04, "direct_absorption_at_589_nm_per_μm": 12, "efficiency_of_an_ideal_solar_cell_0.5_μm_thick_by_direct_absorption_percent": 31.6}, "structure": {"cell": {"a": 12.358, "b": 7.323, "c": 7.091}, "sites": [["Ag", "8b", 0.1831, 0.1474, 0], ["Sn", "4a", 0, 0.3117, 0.4404], ["Te", "4a", 0, 0.3203, 0.8373], ["S", "8b", 0.1658, 0.1672, 0.3528]], "relaxed_in": "r²SCAN+rVV10", "starting_structure": "a calculated one from the Alexandria database"}, "ground_state": {"method": "r²SCAN+rVV10", "program": "dft", "energy_above_hull_meV_per_atom": 79, "magnetic_order": "none"}, "notes_on_the_results": {"notes": ["Every transition is moved up by 0.58 eV, which makes the least direct gap 1.11 eV, as in HSE06. That is also its band gap.", "The transition across r²SCAN+rVV10's least direct gap, at Γ, is allowed: its Kane energy 2|p|²/m is 3.94 eV, as a mean over polarisations (0.00 along a, 5.3 along b and 6.5 along c). That is summed over the 2 transitions within about 0.03 eV of the lowest.", "Some polarisation reaches 1 per μm at 1.11 eV, and at 1.34 eV all of them do, a spread of 0.23 eV. By axis, it is first reached at 1.34 eV along a, 1.13 eV along b and 1.11 eV along c.", "Up to 8 eV, the mean ε₂, smoothed, has peaks of 7.4 at 4.3 eV, 8.7 at 5.0 eV and 7.0 at 6.9 eV.", "Light of 589 nm lies above the direct gap, so the index there is the real part of a complex one, which we haven't tested and which can change fast with the wavelength. The mean index doesn't rise from 656 nm to 486, where it is 3.17 and 3.03, so it has no Abbe number.", "Sunlight (AM1.5G) offers 44.1 mA/cm² above the band gap of 1.11 eV, of which a film 500 nm thick on a mirror, with no reflection at its front, absorbs 42.3. With only the radiative loss of a perfect absorber with that gap, a film's efficiency would be 31.6%. That is as uncertain as the absorption near the edge.", "The shift exceeds the gap that it corrects, so the strength of the absorption near the edge is uncertain. If p, d or f levels of Te form a band edge, spin–orbit coupling mixes them, which can shrink the spread between polarisations.", "Spin–orbit coupling, which is left out, narrows the least direct gap by 0.06 eV, and may move the onsets by as much."]}, "run_times": {"this_property": ["HSE06 single point with band energies (12 atoms, 60 k-points, bands at 3 k-points): 57 s on 16 vCPUs (AMD EPYC).", "r²SCAN+rVV10 single point with independent-particle optics, 2 runs (12 atoms, 5×5×5 k-mesh): 62 s (1 k-point for the optics, 19 empty bands) and 12 min (58 empty bands) on 4 vCPUs (AMD EPYC).", "Together these used 67 vCPU-minutes."]}}